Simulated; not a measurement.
{"formula": "CaMnAs2O7", "space_group": "P2_1/c", "property": "electric field gradients and quadrupole couplings", "method": {"name": "r²SCAN+U (U = 1.7 eV on Mn)", "program": "dft", "known_error": "In our tests on 74 crystals, none a known magnet or with a U, 83 quadrupole couplings lay typically 10% from the measured ones, but small ones can be far off, and in four salts with nearly degenerate d orbitals Fe's Mössbauer splittings were mostly 1.6 to 3 times too large."}, "notes": ["The gradients are for atoms at rest. Vzz is the tensor's principal value of largest size. A coupling is the size of eQVzz/h, for the isotope's tabulated quadrupole moment Q (Stone, IAEA, INDC(NDS)-0833, 2021). A site's number counts its element's sites in the structure's order.", "The gradients are those of the magnetic state, whose order, uneven filling of the orbitals or slight distortion can give a site a gradient or an asymmetry that the structure's symmetry forbids. Where it makes a site's atoms differ, the largest is given. An NQR line leaves out the hyperfine field of that order, which would split it.", "The remaining notes are on the crystal's structure and ground state.", "In our tests on oxides of divalent Mn or Ni, the gap in r²SCAN with a U was mostly too narrow, by up to 1.8 eV.", "r²SCAN+U can choose the wrong magnetic order, or give one to a crystal that really has none."], "caution": "The crystal's structure or ground state is in some doubt; see the notes after the results.", "values": {"sites": {"Ca": {"Vzz_1e21_V_per_m2": 3.33, "asymmetry": 0.33, "isotope": "43Ca", "quadrupole_coupling_size_MHz": 3.28, "highest_NQR_line_MHz": 0.695}, "Mn": {"Vzz_1e21_V_per_m2": 6.63, "asymmetry": 0.11, "isotope": "55Mn", "quadrupole_coupling_size_MHz": 52.9, "highest_NQR_line_MHz": 15.8}, "As1": {"Vzz_1e21_V_per_m2": 13.3, "asymmetry": 0.18, "Vzz_axis": "towards a neighbouring O", "isotope": "75As", "quadrupole_coupling_size_MHz": 100, "highest_NQR_line_MHz": 50.4}, "As2": {"Vzz_1e21_V_per_m2": 11.4, "asymmetry": 0.21, "Vzz_axis": "towards a neighbouring O", "isotope": "75As", "quadrupole_coupling_size_MHz": 85.6, "highest_NQR_line_MHz": 43.1}, "O1": {"Vzz_1e21_V_per_m2": 13.7, "asymmetry": 0.15, "isotope": "17O", "quadrupole_coupling_size_MHz": 8.51, "highest_NQR_line_MHz": 2.54}, "O2": {"Vzz_1e21_V_per_m2": 13.4, "asymmetry": 0.2, "isotope": "17O", "quadrupole_coupling_size_MHz": 8.27, "highest_NQR_line_MHz": 2.46}, "O3": {"Vzz_1e21_V_per_m2": 14.3, "asymmetry": 0.07, "isotope": "17O", "quadrupole_coupling_size_MHz": 8.86, "highest_NQR_line_MHz": 2.65}, "O4": {"Vzz_1e21_V_per_m2": 14.5, "asymmetry": 0.63, "isotope": "17O", "quadrupole_coupling_size_MHz": 8.97, "highest_NQR_line_MHz": 2.52}, "O5": {"Vzz_1e21_V_per_m2": 13.5, "asymmetry": 0.09, "isotope": "17O", "quadrupole_coupling_size_MHz": 8.36, "highest_NQR_line_MHz": 2.51}, "O6": {"Vzz_1e21_V_per_m2": 13.2, "asymmetry": 0.31, "isotope": "17O", "quadrupole_coupling_size_MHz": 8.15, "highest_NQR_line_MHz": 2.4}, "O7": {"Vzz_1e21_V_per_m2": 13.3, "asymmetry": 0.21, "isotope": "17O", "quadrupole_coupling_size_MHz": 8.26, "highest_NQR_line_MHz": 2.46}}}, "structure": {"cell": {"a": 7.53, "b": 9.101, "c": 9.624, "beta": 112.33}, "sites": [["Ca", "4e", 0.2391, 0.0662, 0.0905], ["Mn", "4e", 0.3042, 0.0591, 0.6865], ["As", "4e", 0.0707, 0.7357, 0.7582], ["As", "4e", 0.4723, 0.7111, 0.0385], ["O", "4e", 0.0473, 0.6235, 0.6151], ["O", "4e", 0.1284, 0.2373, 0.7029], ["O", "4e", 0.1509, 0.5961, 0.2497], ["O", "4e", 0.2434, 0.6513, 0.9192], ["O", "4e", 0.3761, 0.214, 0.551], ["O", "4e", 0.4647, 0.6194, 0.6042], ["O", "4e", 0.4808, 0.0814, 0.33]], "relaxed_in": "r²SCAN+U (U = 1.7 eV on Mn)", "starting_structure": "a calculated one from the Materials Project"}, "ground_state": {"method": "r²SCAN+U", "program": "dft", "energy_above_hull_meV_per_atom": 6, "magnetic_order": "antiferromagnetic"}, "notes_on_the_results": {"notes": ["By Löwdin's projections, As1's p orbital along the axis of Vzz holds 0.66 electrons, and the two across it 0.66 each on average; As2's p orbital along the axis of Vzz holds 0.66 electrons, and the two across it 0.66 each on average. These counts move charge from anions to cations, so they compare only between sites with like neighbours, and to about 0.03 electron. In our tests an imbalance of under 0.2 electron followed the gradient poorly.", "The remaining notes are on the crystal's structure and ground state.", "In rougher runs, whose k-points may differ, another magnetic order lies only 1.8 meV per Mn above the one that is given, and has a gap in r²SCAN+U that is about 0.3 eV narrower."]}, "run_times": {"this_property": ["r²SCAN+U single point with electric field gradients (88 atoms, 36 k-points, spin-polarised): 6.4 min on 16 vCPUs (AMD EPYC).", "r²SCAN+U single point (88 atoms, 36 k-points, spin-polarised): 9.1 min on 16 vCPUs (AMD EPYC).", "Together these used 4.1 vCPU-hours."]}}